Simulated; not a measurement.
{"formula": "OsBr2Cl2", "space_group": "Cmmm", "property": "altermagnetism and spin splitting", "method": {"name": "r²SCAN+rVV10", "program": "dft", "known_error": "Its classing of a given order agreed with a second analysis for all 137 antiferromagnets in our tests, so it is as sure as the calculated order and structure."}, "notes": ["The values leave out spin–orbit coupling.", "The remaining notes are on the crystal's structure and ground state.", "Without a U, the gap in r²SCAN+rVV10 of a compound with moments on an open d shell can be several times too narrow.", "The magnetic orders were compared without spin–orbit coupling, which is strong on Os, and can change which is lowest.", "r²SCAN+rVV10 can choose the wrong magnetic order, or give one to a crystal that really has none."], "caution": "The crystal's structure or ground state is in some doubt; see the notes after the results.", "values": {"is_altermagnet": false, "largest_spin_moment_within_a_sphere_μB": 1.07}, "structure": {"cell": {"a": 7.929, "b": 8.513, "c": 3.745}, "sites": [["Os", "2a", 0, 0, 0], ["Br", "4j", 0, 0.1978, 0.5], ["Cl", "4g", 0.2862, 0, 0]], "relaxed_in": "r²SCAN+rVV10", "starting_structure": "a calculated one, made by putting other elements into a structure from the Materials Project or the Crystallography Open Database and relaxing it with the learned potential PET-OMat"}, "ground_state": {"method": "r²SCAN+rVV10", "program": "dft", "energy_above_hull_meV_per_atom": 0, "magnetic_order": "antiferromagnetic"}, "notes_on_the_results": {"notes": ["In the calculated order, spins are parallel out to 3.74 Å, and opposed in all of the Os–Os pairs at 5.82 Å and in all at 6.92 Å. The real crystal's pattern can be another.", "It isn't an altermagnet, since a translation takes one spin's atoms to the other's, which makes the two spins' bands the same at every k-point. None of the orders that were searched is one.", "The remaining notes are on the crystal's structure and ground state.", "By the formula's charges, its Os has four 5d electrons, and in an octahedron spin–orbit coupling usually leaves such an ion with no moment (J = 0). So the real crystal may well have no moments on Os, and no order of them. In our tests K₂OsBr₆ and Ba₂YIrO₆ kept their moments even with the coupling, though both are really non-magnetic (Warzanowski et al., doi:10.1103/PhysRevB.108.125120, 2023; and Hammerath et al., arXiv:1707.06027, 2017)."]}}